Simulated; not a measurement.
{"material": "amorphous SiO₂/largely crystalline HfO₂ with an oxide layer of 50% Eu and 50% Zr", "family": "dipole layers between amorphous silica and largely crystalline hafnia", "design": {"dopant": "Zr", "codopant": "Eu", "share": 50}, "added_cations_1e14_per_cm2": {"Eu": 3.63, "Zr": 3.63}, "method": "Learned potentials made this structure. NEP89 quenched the two films, and PET-MAD relaxed them, and then, with every mass set to 25 u, melted the middle of the stack at 5000 K, held it at 3200 K for 4.5 ps, cooled it to 1400 K in 9 ps and then to 100 K, and relaxed it. r²SCAN in VASP at 420 eV (PAW, Γ point, dipole correction) then relaxed it for up to 12 steps, towards 0.12 eV/Å. Atoms tagged 0 stayed where the potentials put them, and those tagged 2 moved as one body. A threshold shift is the vacuum step of a blank, which is the same stack with a layer of HfO₂, less this stack's. The learned potential is poor for open 4f shells, so it melted Y in place of Eu, and only the DFT relaxation tells the two apart. There Eu is trivalent, with its 4f electrons held in the core, so their levels are left out of the gap. Our DFT code has no PAW file of Eu, Gd or Yb with 4f in the core, so VASP calculated these cells. The undoped ones are our DFT code's.", "check_against_measurements": "This method missed its check: for six elements, differences between mean shifts were 0.32 V off, where 0.25 was allowed and predicting no change gives 0.44. That supports a large change's direction, and not its size. The other quantities are unchecked. No measured shift was compared for Eu. No measured shift was compared for Zr.", "limits": "There is no silicon channel, gate metal or fixed charge, and the layer was put at the interface by hand. The potentials have no explicit long-range electrostatics. PET-MAD's energies favour large dipoles more than r²SCAN's do, so it probably exaggerates differences between layers. The slab's free faces can set its gap. The melt's height is fixed by an assumed volume for each oxide, which the added thickness mostly repeats.", "note": "This is one small glass. Its step scatters from glass to glass by 0.6 to 1.2 V, depending on the layer, so only the mean of many is a prediction. A state's shares are of its weight inside VASP's PAW spheres, and another division would give other shares.", "zero_of_the_shifts": "The blank only adds HfO₂ to HfO₂, which should shift nothing, yet its vacuum step lies 0.26 ± 0.05 V from that of the stack with no layer, for an unknown cause. So the zero of these shifts is unsure by about that much, and those from the blank were mostly more negative than the measured ones.", "threshold_shift_of_all_cells_V": {"mean": -0.274, "standard_error": 0.07, "cells": 127, "mean_from_the_stack_with_no_layer": -0.013}, "r2SCAN": {"vacuum_step_hafnia_less_silica_eV": -0.267, "slab_gap_eV": 3.316, "highest_filled_state_shares": {"Si": 0.0, "O": 0.94, "Hf": 0.06, "Zr": 0.0, "Eu": 0.0}, "lowest_empty_state_shares": {"Si": 0.0, "O": 0.13, "Hf": 0.2, "Zr": 0.65, "Eu": 0.02}, "threshold_shift_V": -1.213, "largest_force_left_eV_per_angstrom": 0.108, "dopants": {"Eu": {"effective_coordination_number": 5.58, "oxygen_bond_angstrom": 2.333, "share_of_its_oxygens_on_Si": 0.44, "share_of_its_oxygens_on_Hf": 0.56}, "Zr": {"effective_coordination_number": 5.28, "oxygen_bond_angstrom": 2.08, "share_of_its_oxygens_on_Si": 0.32, "share_of_its_oxygens_on_Hf": 0.68}}, "Si_O_Si_bridges": 42, "oxygens_on_one_Si": 12, "O_O_bonds": 0}, "structure_from_the_learned_potentials": {"cell_angstrom": [10.5, 10.5, 29.0], "elements": "Si O Si O O O O O O Si O O Si O O O Si O O O Si O O O Si O O O O O Si O Si Si Si Si Si Si O O O O O Si Si O O O Si O O Si O Si Si O O Si O Si O O O O Si O O O O O Si O O Hf O O O O O O O O Hf Hf O Hf O O Hf O O O O O O O O O Hf Hf Hf Hf Hf Hf Hf O Hf O O O O O Hf Hf Hf Hf O O O Hf O O O Hf O O O Hf O O O O O Hf Hf O O O O Hf O Hf O O Zr Zr O O Eu O O Eu O O Eu O O O O O Zr O Zr Eu O O", "tags": "0010100110000100011111110000010100001110001101101101011001100100011011102112212211121121212121122212121112211112112122112222112222121221121212211111111111111111111111", "positions_angstrom": [[4.132, 8.754, 5.754], [2.688, 8.373, 5.052], [9.892, 10.455, 12.518], [7.721, 10.191, 6.115], [9.446, 9.398, 11.302], [3.812, 10.216, 6.362], [1.936, 1.716, 5.872], [4.354, 2.259, 10.116], [5.383, 9.338, 10.975], [5.612, 3.394, 6.466], [0.353, 2.418, 7.962], [10.269, 0.332, 6.468], [8.254, 7.881, 8.289], [9.512, 2.757, 10.118], [8.756, 3.938, 7.724], [3.432, 5.638, 8.172], [9.342, 2.672, 8.556], [1.738, 2.193, 10.324], [10.048, 6.728, 11.56], [6.829, 2.854, 10.462], [3.781, 9.033, 10.772], [5.974, 3.82, 12.84], [0.557, 4.201, 11.407], [1.512, 6.215, 9.897], [0.407, 1.832, 6.424], [3.043, 1.366, 8.142], [9.001, 9.326, 8.272], [4.945, 4.82, 6.042], [0.233, 7.231, 5.374], [3.155, 8.586, 12.158], [9.237, 6.753, 5.812], [3.478, 7.928, 9.593], [8.638, 3.799, 6.098], [2.546, 6.866, 8.797], [3.883, 5.871, 6.617], [1.753, 7.31, 5.899], [0.841, 5.795, 11.303], [6.977, 2.713, 12.069], [6.23, 1.36, 12.658], [9.83, 2.774, 5.597], [2.514, 5.866, 5.722], [5.71, 3.415, 8.07], [1.02, 3.71, 13.931], [2.265, 4.622, 13.501], [7.04, 8.724, 5.896], [5.056, 4.712, 10.523], [2.877, 5.063, 14.966], [8.46, 1.379, 8.078], [5.46, 3.341, 9.684], [10.475, 1.394, 12.024], [4.424, 7.41, 6.642], [8.894, 7.825, 11.28], [5.634, 8.903, 5.092], [4.835, 4.846, 12.141], [0.355, 2.619, 11.02], [9.16, 6.843, 7.435], [8.917, 5.226, 5.384], [3.025, 1.414, 9.738], [8.19, 7.479, 9.846], [3.354, 1.25, 6.573], [6.888, 8.104, 7.418], [1.826, 5.98, 12.647], [7.098, 3.296, 5.801], [4.581, 2.198, 6.062], [8.854, 0.055, 7.228], [0.556, 9.792, 13.387], [8.51, 0.076, 13.388], [1.863, 7.658, 7.519], [4.938, 6.243, 12.876], [8.414, 3.026, 12.676], [0.948, 9.424, 14.922], [8.114, 7.74, 5.149], [9.169, 1.528, 23.894], [3.481, 0.458, 16.542], [7.957, 5.128, 20.286], [6.36, 1.525, 23.944], [9.17, 5.03, 23.891], [8.395, 0.369, 17.712], [1.43, 3.276, 22.132], [3.925, 8.526, 23.895], [5.091, 3.666, 15.819], [8.611, 5.402, 14.793], [8.899, 3.5, 14.552], [10.464, 10.275, 23.52], [8.612, 6.599, 18.076], [3.64, 3.002, 19.466], [3.92, 1.533, 23.89], [2.588, 1.696, 20.277], [7.797, 1.527, 22.421], [5.247, 4.257, 18.414], [3.961, 6.776, 21.935], [2.547, 9.771, 15.089], [9.176, 8.528, 23.894], [4.576, 7.117, 15.445], [6.093, 9.205, 14.116], [3.917, 5.03, 23.895], [6.359, 5.026, 23.945], [3.955, 3.283, 21.935], [4.348, 5.498, 16.545], [5.214, 6.777, 23.52], [6.17, 2.678, 17.24], [2.548, 5.028, 22.419], [9.095, 3.398, 19.788], [6.94, 5.559, 18.485], [3.962, 6.724, 19.852], [6.68, 3.277, 22.131], [10.467, 6.777, 23.516], [0.009, 5.089, 19.843], [8.312, 1.537, 20.282], [4.618, 1.712, 18.131], [0.009, 8.617, 20.268], [9.206, 3.276, 21.937], [1.416, 5.234, 18.413], [10.238, 1.199, 17.33], [7.797, 5.027, 22.42], [1.551, 8.91, 18.874], [9.209, 10.275, 21.936], [1.11, 5.027, 23.942], [3.488, 3.978, 12.618], [9.04, 10.158, 19.846], [1.11, 1.526, 23.948], [6.366, 8.528, 23.946], [6.683, 10.276, 22.128], [5.209, 3.277, 23.518], [2.71, 3.778, 17.702], [7.372, 2.538, 15.388], [6.685, 6.778, 22.134], [5.217, 10.275, 23.519], [1.433, 10.277, 22.132], [3.96, 10.274, 21.938], [6.369, 5.795, 16.566], [9.21, 6.778, 21.934], [2.87, 4.963, 20.153], [2.552, 8.528, 22.421], [2.546, 1.527, 22.421], [3.245, 2.048, 14.881], [5.764, 6.916, 19.29], [1.436, 6.779, 22.126], [7.992, 8.525, 20.22], [10.46, 3.276, 23.521], [0.958, 7.794, 15.029], [7.801, 8.527, 22.422], [1.116, 8.525, 23.944], [2.814, 8.311, 20.259], [6.705, 9.693, 12.414], [9.511, 6.932, 19.87], [3.071, 10.431, 10.315], [10.462, 2.792, 18.527], [3.085, 7.615, 13.978], [0.328, 0.02, 18.842], [1.78, 1.424, 16.896], [6.678, 6.936, 14.558], [10.19, 2.466, 15.696], [5.501, 0.889, 15.842], [9.798, 6.771, 16.164], [0.587, 4.916, 16.628], [8.153, 8.125, 15.609], [0.653, 7.201, 18.213], [3.06, 9.546, 17.776], [10.342, 10.082, 15.913], [1.648, 3.234, 15.901], [7.74, 3.521, 18.206], [5.114, 2.275, 14.383], [7.815, 10.167, 15.58], [7.726, 7.828, 12.404], [3.165, 6.407, 17.984]]}, "structure_after_r2SCAN": {"cell_angstrom": [10.5, 10.5, 29.0], "elements": "Si O Si O O O O O O Si O O Si O O O Si O O O Si O O O Si O O O O O Si O Si Si Si Si Si Si O O O O O Si Si O O O Si O O Si O Si Si O O Si O Si O O O O Si O O O O O Si O O Hf O O O O O O O O Hf Hf O Hf O O Hf O O O O O O O O O Hf Hf Hf Hf Hf Hf Hf O Hf O O O O O Hf Hf Hf Hf O O O Hf O O O Hf O O O Hf O O O O O Hf Hf O O O O Hf O Hf O O Zr Zr O O Eu O O Eu O O Eu O O O O O Zr O Zr Eu O O", "tags": "0010100110000100011111110000010100001110001101101101011001100100011011102112212211121121212121122212121112211112112122112222112222121221121212211111111111111111111111", "positions_angstrom": [[4.132, 8.754, 5.754], [2.688, 8.373, 5.052], [9.923, 10.388, 12.474], [7.721, 10.191, 6.115], [9.538, 9.316, 11.262], [3.812, 10.216, 6.362], [1.936, 1.716, 5.872], [4.369, 2.232, 10.116], [5.442, 9.319, 10.86], [5.612, 3.394, 6.466], [0.353, 2.418, 7.962], [10.269, 0.332, 6.468], [8.254, 7.881, 8.289], [9.523, 2.756, 10.112], [8.756, 3.938, 7.724], [3.432, 5.638, 8.172], [9.342, 2.672, 8.556], [1.743, 2.145, 10.321], [10.036, 6.647, 11.552], [6.846, 2.82, 10.431], [3.836, 9.017, 10.72], [5.965, 3.743, 12.797], [0.596, 4.166, 11.379], [1.524, 6.224, 9.902], [0.407, 1.832, 6.424], [3.043, 1.366, 8.142], [9.001, 9.326, 8.272], [4.945, 4.82, 6.042], [0.233, 7.231, 5.374], [3.236, 8.566, 12.11], [9.237, 6.753, 5.812], [3.506, 7.922, 9.547], [8.638, 3.799, 6.098], [2.546, 6.866, 8.797], [3.883, 5.871, 6.617], [1.753, 7.31, 5.899], [0.861, 5.763, 11.303], [6.99, 2.652, 12.036], [6.257, 1.289, 12.61], [9.83, 2.774, 5.597], [2.514, 5.866, 5.722], [5.71, 3.415, 8.07], [1.022, 3.655, 13.903], [2.269, 4.579, 13.486], [7.04, 8.724, 5.896], [5.066, 4.686, 10.496], [2.91, 4.976, 14.95], [8.46, 1.379, 8.078], [5.47, 3.315, 9.675], [10.464, 1.345, 11.987], [4.424, 7.41, 6.642], [8.919, 7.778, 11.259], [5.634, 8.903, 5.092], [4.828, 4.782, 12.112], [0.365, 2.586, 11.013], [9.16, 6.843, 7.435], [8.917, 5.226, 5.384], [3.04, 1.393, 9.737], [8.2, 7.446, 9.829], [3.354, 1.25, 6.573], [6.888, 8.104, 7.418], [1.83, 5.947, 12.649], [7.098, 3.296, 5.801], [4.581, 2.198, 6.062], [8.854, 0.055, 7.228], [0.602, 9.774, 13.36], [8.524, -0.013, 13.318], [1.863, 7.658, 7.519], [4.952, 6.176, 12.84], [8.424, 2.972, 12.645], [1.005, 9.391, 14.885], [8.114, 7.74, 5.149], [9.261, 1.445, 23.827], [3.525, 0.416, 16.561], [8.027, 5.038, 20.226], [6.452, 1.442, 23.877], [9.262, 4.947, 23.824], [8.45, 0.296, 17.698], [1.522, 3.194, 22.065], [4.018, 8.443, 23.828], [5.12, 3.56, 15.778], [8.681, 5.27, 14.747], [8.965, 3.386, 14.513], [10.556, 10.192, 23.454], [8.648, 6.527, 18.038], [3.721, 2.929, 19.441], [4.012, 1.45, 23.823], [2.661, 1.626, 20.215], [7.89, 1.444, 22.354], [5.307, 4.16, 18.36], [4.053, 6.693, 21.868], [2.593, 9.763, 15.074], [9.268, 8.445, 23.827], [4.66, 6.986, 15.494], [6.002, 9.111, 14.033], [4.009, 4.947, 23.828], [6.451, 4.943, 23.878], [4.047, 3.2, 21.868], [4.397, 5.364, 16.552], [5.306, 6.694, 23.454], [6.226, 2.611, 17.195], [2.641, 4.945, 22.352], [9.152, 3.305, 19.742], [7.012, 5.461, 18.441], [4.026, 6.65, 19.804], [6.772, 3.194, 22.064], [10.559, 6.694, 23.449], [0.066, 4.986, 19.785], [8.382, 1.454, 20.238], [4.666, 1.645, 18.078], [0.08, 8.537, 20.221], [9.298, 3.193, 21.87], [1.488, 5.147, 18.391], [10.293, 1.105, 17.307], [7.889, 4.944, 22.353], [1.604, 8.824, 18.845], [9.301, 10.192, 21.87], [1.203, 4.944, 23.875], [3.468, 3.942, 12.565], [9.109, 10.076, 19.806], [1.202, 1.443, 23.881], [6.458, 8.445, 23.879], [6.776, 10.193, 22.062], [5.302, 3.194, 23.452], [2.783, 3.712, 17.655], [7.415, 2.457, 15.339], [6.777, 6.695, 22.067], [5.309, 10.192, 23.452], [1.526, 10.194, 22.065], [4.052, 10.191, 21.871], [6.44, 5.604, 16.529], [9.302, 6.695, 21.867], [2.941, 4.88, 20.108], [2.645, 8.445, 22.354], [2.638, 1.444, 22.354], [3.271, 1.986, 14.857], [5.816, 6.8, 19.22], [1.528, 6.696, 22.06], [8.078, 8.443, 20.17], [10.552, 3.193, 23.454], [1.029, 7.762, 14.973], [7.894, 8.444, 22.355], [1.209, 8.442, 23.877], [2.881, 8.226, 20.201], [6.695, 9.624, 12.373], [9.586, 6.844, 19.817], [3.106, 10.407, 10.286], [10.503, 2.696, 18.482], [3.188, 7.6, 13.988], [0.384, -0.076, 18.79], [1.821, 1.357, 16.883], [6.727, 6.764, 14.502], [10.228, 2.358, 15.674], [5.532, 0.8, 15.805], [9.866, 6.705, 16.113], [0.641, 4.816, 16.626], [8.161, 8.042, 15.549], [0.73, 7.099, 18.2], [3.093, 9.468, 17.726], [10.385, 10.006, 15.887], [1.677, 3.157, 15.88], [7.789, 3.425, 18.174], [5.135, 2.17, 14.352], [7.804, 10.122, 15.563], [7.749, 7.79, 12.371], [3.224, 6.317, 17.958]]}, "run_times": ["melt and quench of 2 cells with the learned potential PET-MAD, 64 runs (166 atoms): 3,130 to 5,239 s each on 4 vCPUs (AMD EPYC, Intel Xeon).", "r²SCAN relaxation in VASP, 128 runs (166 atoms): 823 to 12,157 s each on 16 vCPUs (AMD EPYC, Intel Xeon).", "HSE06 single point in VASP, 4 runs (166 atoms): 1,653 to 2,322 s each on 16 vCPUs (AMD EPYC, Intel Xeon)."]}